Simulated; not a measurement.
{"material": "amorphous Hf₈₉Zr₁₁ oxide", "family": "amorphous high-κ oxides", "design": {"base": "Hf", "second": "Zr", "second_percent": 11, "third": null, "third_percent": 0, "fourth": null, "fourth_percent": 0, "nitrogen": 0}, "nominal_atomic_percent": {"Hf": 29.67, "O": 66.67, "Zr": 3.67}, "method": "One cell of this glass, which learned potentials quenched from the melt and DFT then relaxed. One cell's values scatter about the glass's. Springs kept the hot anions from pairing. So fast a quench leaves more disorder than a real glass has, and the composition may really crystallise or unmix. VASP then calculated the cells in r²SCAN+rVV10 at one k-point, without spin. A cell counts as relaxed if no force is over 0.15 eV/Å. A learned potential proposes how the ions follow a strain or a field, and directions in which it slides are pinned. That can leave one cell's modulus a fifth too high. The moduli are Voigt's averages, an upper bound. Neighbours are counted within 1.32 times the cation's usual distance to its three nearest anions, and their means are over the cations. The mean bond length averages each kind of bond's median. The formation energy is from the elements' crystals and molecules, whose runs had their own cutoff and k-meshes, with no correction. The electrons' responses are plain r²SCAN's. The spectrum is of independent electrons on a finer mesh, with the empty bands raised by HSE06's shift. Tauc's line is fitted where α is 30,000 to 200,000 per cm, and no gap is given where it ends well below the cells' lowest transitions. The index is at 633 nm, from ε∞ in a finite field, with that spectrum's dispersion.", "check_against_measurements": {"summary": "Against measurements on dense films and bulk glasses of oxides and oxynitrides, this method's mean error, and its root-mean-square error in a change, were: density 1% low and 5% (45 cases); Young's modulus 18% low and 21% (29 cases); index 1% high and 3% (34 cases); dielectric constant κ 3% low and 37% (76 cases); Tauc gap 13% low and 23% (31 cases, and 1 with no value). Over amorphous materials of all sorts, they were 1% high and 2% for 50 bond lengths, and 1% high and 13% for 53 coordination numbers. No formation energy or thermal conductivity was compared.", "properties": {"density": {"bar": "met", "least_change_taken_as_resolved": "12%"}, "Young's modulus": {"bar": "missed, with an error in a change of 21% (23% among films), against a bar of 11% and 64% for predicting no change", "least_change_taken_as_resolved": "26%"}, "refractive index": {"bar": "missed, with an error in a change of 4.1% among films, against a bar of 3.5% and 19% for predicting no change", "least_change_taken_as_resolved": "7%"}, "dielectric constant κ": {"bar": "missed, with an error in a change of 37% (45% among films), against a bar of 15% and 90% for predicting no change", "least_change_taken_as_resolved": "57%"}, "Tauc gap": {"bar": "missed, with an error in a change of 23%, against a bar of 9% and 39% for predicting no change", "least_change_taken_as_resolved": "26%"}, "mean bond length": {"bar": "missed, with an error in a change of 2.7% among films, against a bar of 2% and 22% for predicting no change", "least_change_taken_as_resolved": "4%"}, "mean coordination number": {"bar": "missed, with an error in a change of 13% (15% among films), against a bar of 10% and 69% for predicting no change", "least_change_taken_as_resolved": "17%"}}}, "atoms_in_the_cell": {"Hf": 29, "O": 66, "Zr": 4}, "density_g_per_cm3": 9.078, "youngs_modulus_gpa": 156.922, "mean_coordination": 6.576, "mean_bond_length_angstrom": 2.116, "formation_energy_ev_per_atom": -3.726, "bulk_modulus_gpa": 149.636, "shear_modulus_gpa": 59.206, "failures": [], "structure_from_the_learned_potential": {"cubic_cell_side_angstrom": 10.677, "positions_angstrom": {"Hf": [[0.932, 2.011, 3.887], [4.162, 3.22, 3.189], [7.206, 5.069, 1.15], [9.614, 0.206, 9.404], [3.987, 2.617, 6.309], [8.822, 8.444, 7.081], [5.674, 6.16, 3.736], [10.067, 4.963, 5.894], [9.279, 7.428, 0.191], [3.122, 6.614, 2.274], [8.548, 8.023, 3.666], [7.308, 3.043, 4.17], [6.613, 8.703, 9.569], [3.571, 9.599, 3.899], [4.537, 6.235, 10.132], [10.403, 4.85, 2.69], [1.271, 3.016, 8.434], [0.442, 9.567, 2.688], [2.156, 8.647, 9.737], [1.932, 0.795, 0.756], [9.194, 2.008, 1.503], [4.01, 3.186, 10.503], [6.618, 5.703, 6.813], [3.068, 5.534, 7.182], [4.79, 8.299, 7.084], [9.289, 1.839, 6.683], [4.076, 0.444, 8.75], [1.555, 5.587, 10.412], [6.627, 10.483, 4.582]], "O": [[2.847, 2.355, 4.465], [10.202, 0.694, 2.859], [7.615, 1.269, 5.492], [5.71, 7.099, 5.514], [4.974, 2.276, 8.161], [8.74, 8.89, 9.316], [3.295, 10.294, 10.466], [9.261, 5.645, 1.047], [1.148, 9.55, 0.813], [3.067, 4.401, 9.096], [0.224, 1.359, 8.131], [7.95, 3.295, 0.243], [4.922, 9.746, 5.508], [9.552, 8.423, 1.873], [5.737, 10.097, 8.264], [4.952, 6.19, 7.994], [8.601, 3.803, 2.662], [5.457, 1.586, 10.582], [5.351, 2.402, 4.673], [10.27, 3.621, 7.373], [4.61, 4.498, 6.304], [5.695, 4.414, 10.263], [3.18, 7.345, 6.145], [7.237, 4.125, 7.853], [2.834, 1.09, 7.217], [1.215, 5.859, 1.808], [10.047, 6.283, 4.147], [8.314, 1.585, 8.523], [0.24, 8.371, 6.872], [3.283, 4.87, 0.788], [5.989, 4.002, 2.593], [6.885, 7.789, 7.672], [0.701, 9.83, 8.999], [2.101, 0.249, 2.841], [8.246, 0.502, 0.369], [5.051, 0.115, 3.084], [2.584, 1.911, 9.761], [3.006, 7.407, 0.493], [2.292, 3.634, 6.816], [7.813, 8.945, 5.412], [10.299, 8.813, 4.364], [8.886, 3.363, 5.348], [7.467, 1.508, 2.745], [8.73, 6.367, 6.598], [2.535, 6.711, 8.894], [0.484, 4.101, 9.88], [1.966, 8.119, 3.263], [7.322, 6.802, 10.41], [0.374, 2.948, 2.067], [2.076, 9.651, 5.324], [0.377, 7.236, 10.062], [3.768, 5.152, 3.6], [4.431, 7.864, 3.332], [9.403, 10.39, 7.218], [5.257, 6.281, 1.442], [3.059, 9.396, 7.955], [0.018, 1.258, 0.132], [6.183, 9.281, 0.677], [0.244, 1.188, 5.569], [3.36, 2.3, 1.578], [0.507, 3.941, 4.378], [1.137, 5.878, 6.326], [4.736, 8.093, 9.402], [7.445, 6.524, 2.839], [7.421, 9.558, 3.021], [6.808, 4.892, 4.937]], "Zr": [[6.367, 0.339, 1.414], [6.882, 2.803, 9.214], [1.117, 10.397, 7.011], [1.214, 7.652, 5.291]]}}, "structure_relaxed_by_dft": {"cubic_cell_side_angstrom": 10.646, "positions_angstrom": {"Hf": [[0.918, 1.996, 3.891], [4.177, 3.12, 3.172], [7.215, 4.94, 1.237], [9.605, 0.184, 9.381], [3.957, 2.643, 6.295], [8.805, 8.421, 7.03], [5.646, 6.089, 3.791], [10.034, 4.939, 5.847], [9.195, 7.374, 0.159], [3.142, 6.572, 2.255], [8.491, 7.994, 3.629], [7.303, 3.004, 4.206], [6.607, 8.889, 9.456], [3.552, 9.558, 3.886], [4.883, 6.39, 10.253], [10.404, 4.815, 2.642], [1.223, 3.059, 8.418], [0.429, 9.521, 2.658], [2.17, 8.628, 9.718], [1.926, 0.833, 0.757], [9.152, 1.937, 1.528], [3.999, 3.242, 10.382], [6.586, 5.684, 6.846], [3.042, 5.538, 7.184], [4.762, 8.29, 7.044], [9.269, 1.823, 6.683], [4.035, 0.494, 8.749], [1.639, 5.609, 10.322], [6.602, 10.488, 4.544]], "O": [[2.845, 2.333, 4.451], [10.128, 0.664, 2.896], [7.607, 1.254, 5.522], [5.713, 7.069, 5.539], [4.874, 2.397, 8.224], [8.729, 8.829, 9.271], [3.29, 10.292, 10.452], [9.189, 5.609, 1.033], [1.158, 9.541, 0.804], [2.912, 4.363, 9.017], [0.229, 1.353, 8.127], [7.936, 3.209, 0.271], [4.911, 9.722, 5.471], [9.486, 8.39, 1.825], [5.748, 10.23, 8.197], [4.948, 6.131, 8.058], [8.586, 3.752, 2.653], [5.425, 1.568, 10.535], [5.354, 2.331, 4.713], [10.208, 3.625, 7.358], [4.594, 4.532, 6.26], [5.745, 4.394, 10.274], [3.184, 7.329, 6.118], [7.227, 4.047, 7.795], [2.846, 1.107, 7.169], [1.274, 5.791, 1.778], [10.006, 6.24, 4.103], [8.302, 1.558, 8.525], [0.241, 8.353, 6.828], [3.395, 4.947, 0.683], [6.005, 3.918, 2.635], [6.856, 7.835, 7.655], [0.705, 9.787, 8.965], [2.06, 0.28, 2.838], [8.181, 0.42, 0.358], [4.971, 0.157, 3.048], [2.541, 1.911, 9.719], [3.145, 7.413, 0.47], [2.259, 3.64, 6.765], [7.791, 8.949, 5.367], [10.248, 8.755, 4.327], [8.96, 3.29, 5.261], [7.412, 1.445, 2.79], [8.7, 6.345, 6.599], [2.415, 6.766, 8.773], [0.452, 4.16, 9.873], [1.955, 8.094, 3.216], [7.112, 6.799, 10.367], [0.37, 2.893, 2.051], [2.071, 9.619, 5.287], [0.381, 7.253, 10.163], [3.761, 5.06, 3.544], [4.411, 7.807, 3.38], [9.372, 10.357, 7.21], [5.307, 6.232, 1.606], [3.054, 9.41, 7.929], [10.635, 1.247, 0.147], [6.032, 9.224, 0.633], [0.263, 1.172, 5.578], [3.354, 2.346, 1.514], [0.558, 3.951, 4.334], [1.124, 5.864, 6.281], [4.757, 8.16, 9.271], [7.444, 6.433, 2.904], [7.309, 9.492, 2.969], [6.815, 4.835, 4.981]], "Zr": [[6.302, 0.291, 1.413], [6.863, 2.764, 9.204], [1.136, 10.371, 6.996], [1.208, 7.624, 5.255]]}}, "run_times": ["melt and quench on the learned potential PET-MAD-S 1.6 (with VASP's single points, to correct its pressure), 6 runs (99 to 102 atoms): 5,259 to 8,254 s each on 4 vCPUs (AMD EPYC, Intel Xeon).", "r²SCAN+rVV10 relaxation in VASP, 6 runs (99 to 102 atoms): 268 to 2,338 s each on 16 vCPUs (AMD EPYC, Intel Xeon).", "r²SCAN response to a field in VASP, 4 runs (99 to 102 atoms): 855 to 1,982 s each on 16 vCPUs (AMD EPYC, Intel Xeon).", "r²SCAN+rVV10 force constants in VASP, 4 runs (99 to 102 atoms): 516 to 699 s each on 16 vCPUs (AMD EPYC, Intel Xeon).", "r²SCAN+rVV10 elastic constants in VASP, 6 runs (99 to 102 atoms): 824 to 1,376 s each on 16 vCPUs (AMD EPYC, Intel Xeon).", "HSE06 levels in VASP, 4 runs (99 to 102 atoms): 212 to 285 s each on 16 vCPUs (AMD EPYC, Intel Xeon).", "r²SCAN optical spectrum in VASP, 4 runs (99 to 102 atoms): 465 to 828 s each on 16 vCPUs (AMD EPYC, Intel Xeon)."]}